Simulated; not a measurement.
{"formula": "Cs2CdSn3Se8", "space_group": "P2_12_12_1", "property": "point defect", "of": {"defect": "Cs on Cd's site"}, "method": {"name": "r²SCAN+rVV10 supercell at one k-point, searched from several starting structures in PBEsol, corrected for its size, and set against HSE06's band edges", "program": "VASP 6.6.1, with our DFT code for the band edges and the permittivity, and pydefect 0.10.1 for the correction", "known_error": "This sort of defect wasn't checked systematically, but donors' levels deeper than 0.1 eV were 0.4 eV from measured ones on average, and anion vacancies' 0.6 eV, and localised holes were up to 0.8 eV too deep; formation energies were 0.5 eV off for Schottky and Frenkel pairs, nearly all in halides, and a like calculation of neutral oxygen vacancies was 0.8 eV off."}, "notes": ["Charges from +3 to −1 were calculated, in a supercell of 112 atoms whose images lie 15.0 Å apart. There, at one mean-value k-point, away from Γ, VASP relaxed 21 defect structures with PBEsol, and then, with r²SCAN+rVV10, the best at each charge that the defect held. A relaxation stops, often at its first step in the second functional, once it is predicted to gain under 4 meV more in the first or 8 meV in the second, and that gain is counted. One that runs out of steps may have up to 50 meV left. The size correction (after Kumagai and Oba) uses a static permittivity taken as 7.8 to 11.7 by axis. In our DFT code's perturbation theory with r²SCAN a polar vibration is too near zero in frequency to fix the permittivity, and that vibration is taken as real and very soft.", "The remaining notes are on the crystal's structure and ground state.", "The gap in r²SCAN+rVV10 is typically 20 to 30% too narrow, by our tests."], "caution": "Some of these results are doubtful; see the notes after them.", "structure": {"cell": {"a": 7.962, "b": 12.67, "c": 18.559}, "sites": [["Cs", "4a", 0.2442, 0.1844, 0.1565], ["Cs", "4a", 0.249, 0.8787, 0.0499], ["Cd", "4a", 0.0169, 0.9978, 0.3461], ["Sn", "4a", 0.0077, 0.479, 0.6535], ["Sn", "4a", 0.2341, 0.4258, 0.9847], ["Sn", "4a", 0.2393, 0.4433, 0.3231], ["Se", "4a", 0.0088, 0.1163, 0.9499], ["Se", "4a", 0.0151, 0.107, 0.7376], ["Se", "4a", 0.0253, 0.8751, 0.2298], ["Se", "4a", 0.0337, 0.8682, 0.4587], ["Se", "4a", 0.2358, 0.6323, 0.1588], ["Se", "4a", 0.2352, 0.6239, 0.9542], ["Se", "4a", 0.2411, 0.8596, 0.8506], ["Se", "4a", 0.2411, 0.6418, 0.3546]], "relaxed_in": "r²SCAN+rVV10", "starting_structure": "a measured one from the Crystallography Open Database"}, "values": {"host_band_gap_eV": 2.02, "stable_charges": null, "transition_levels": [{"charges": "+3/+2", "above_valence_band_eV": null, "below_conduction_band_eV": null}, {"charges": "+2/+1", "above_valence_band_eV": null, "below_conduction_band_eV": null}, {"charges": "+1/0", "above_valence_band_eV": 0.84, "below_conduction_band_eV": 1.17}, {"charges": "0/-1", "above_valence_band_eV": 1.03, "below_conduction_band_eV": 0.99, "kind": "hole localised at the defect"}], "formation_energy_with_fermi_level_at_valence_band_top_eV": {"+3": 1.04, "+2": null, "+1": 1.41, "0": 2.25, "-1": 3.28}, "formation_energy_with_fermi_level_in_mid_gap_eV": 2.25, "growth_for_these_energies": {"favours_the_defect": "most", "chemical_potentials_from_elements_at_0_K_eV": {"Cs": -2.58, "Cd": -1.5}, "in_equilibrium_with": ["solid Cs₂Sn₂Se₅ (structure by analogy)", "solid CsSnSe₃ from the Materials Project"]}, "opposite_growth": {"chemical_potentials_from_elements_at_0_K_eV": {"Cs": -2.62, "Cd": -1.08}, "in_equilibrium_with": ["solid CdSe from the Materials Project", "solid SnSe₂ from the Materials Project", "solid SnSe from the Materials Project"], "adds_to_formation_energy_eV": 0.47}, "unpaired_electrons": {"+3": 0, "+1": 0, "0": 1, "-1": 0}, "capture_of_a_carrier": {"charge_before": 0, "captures": "electron", "zero_phonon_line_eV": 0.99, "relaxation_energy_eV": 0.58, "mean_phonon_energy_meV": 18, "huang_rhys_factor": 32.2, "classical_barrier_to_nonradiative_capture_eV": 0.07, "emission_peak_if_radiative_eV": null, "emission_width_at_300_K_eV": null}}, "ground_state": {"method": "r²SCAN+rVV10", "program": "our DFT code", "energy_above_hull_meV_per_atom": 0, "magnetic_order": "none"}, "notes_on_the_results": {"notes": ["Aligned by the mean electrostatic potential, HSE06's valence-band top lies 0.27 eV below r²SCAN+rVV10's, and its conduction-band bottom 0.23 eV above r²SCAN+rVV10's, whose gap is 1.52 eV with the supercell's settings. These values leave out spin–orbit coupling, which narrows the ground state's gap by 0.08 eV. Unless it is said below, a deep level stays put while those edges move, so its depth changes by that edge's shift.", "The level (+2/+1) isn't settled: at a charge of +2, no state was found that holds its electron, but with a calculated band mass of 0.25 free-electron masses that would be bound too tightly for a hydrogen-like model. Whatever that state's energy, the charges +3 and +1 cross 0.19 eV above the valence-band top and 1.83 eV below the conduction-band bottom. The charge of +1 may not be stable at all, since the state at a charge of +2 may lie lower. At the level (0/−1) the hole is localised on a pair of Se that were 3.38 Å apart. Its energy is taken from the orbital that it empties, in the distorted cell with that orbital filled, since r²SCAN would spread it out, and moves with the valence-band top from r²SCAN to HSE06.", "At a charge of −1, it has 7 Se at 3.22 to 3.82 Å and 1 Sn at 3.71 Å, where Cd had 4 Se at 2.65 Å, and lies 1.1 Å off the site, and one Se atom has moved 1.0 Å away from the defect's site. At a charge of +1, it has 6 Se at 3.29 to 3.96 Å and 1 Sn at 3.88 Å, where Cd had 4 Se at 2.65 Å and 1 Sn at 3.92 Å, and lies 1.3 Å off the site, and one Se atom has moved 2.0 Å away from the defect's site, and two Se have formed a bond of 2.35 Å. At a charge of +3, it has 7 Se at 3.40 to 3.64 Å and 1 Sn at 3.81 Å, where Cd had 4 Se at 2.65 Å and 1 Sn at 3.92 Å, and lies 1.5 Å off the site, and 2 Se atoms have moved 1.6 to 1.8 Å away from the defect's site, and two Se have formed a bond of 2.37 Å. At a charge of 0 the defect has the localised hole. It is shared by two Se, which close from 3.38 to 2.97 Å and hold 49% and 25% of its orbital.", "At a charge of 0 the defect can capture an electron from the conduction-band bottom, which frees 0.99 eV. The atoms then move, by 11.6 amu^½ Å in mass-weighted distance, and give 0.58 eV to phonons, so the emission peaks at 0.41 eV. Of that relaxation, 0.08 eV is the correction for the cell's size, mostly for the ions' polarisation beyond it. The motion and its forces are only those within the cell. By the forces that set off that motion, the phonons' mean energy is 18 meV, and so the Huang–Rhys factor is 32. That makes the band 0.24 eV wide at half its height in the cold, and 0.42 eV at 300 K. The two states' parabolas cross 0.07 eV up, which is the classical barrier to capture without light. Any error in HSE06's gap passes into these energies. Stiff modes rule the phonons' mean energy, so the Huang–Rhys factor is a lower bound. By these energies so much of what the capture frees goes to phonons that it would hardly give light, so its peak and width are only for information. In our tests in GaN, this method's emission peaks were 0.15 to 0.9 eV too low.", "These further numbers aren't settled. A state at a charge of +2 isn't counted, since this method can't put a further, loosely held hole on the same footing as the trapped first one. If it is counted, then by r²SCAN+rVV10's own states, at +3, +2, +1, 0 and −1, without the trapped one, (+3/+2) lies 0.14 eV above the valence-band top, and (+2/+1) lies 0.24 eV above the valence-band top.", "There is only a bound on the energy at a charge of +2, so the levels on either side aren't settled.", "These numbers aren't settled, and are only for information. The charges that came out stable are +3, +1, 0 and −1. With the Fermi level at the valence-band top, the formation energy came out at 2.80 eV or less at a charge of +2. A bound isn't a run's energy, but that of the next charge with a weakly bound carrier added. Counted from the valence-band top, the runs put the level (+3/+1) at 0.19 eV.", "The supercell's shape and volume were held, and the strain around this Cs reaches its images, so the formation energies may be too high or too low.", "The charge 0 is stable by only 0.09 eV, which is within this method's error, so it may not be stable at all. This Cs has no valence electron left to give once the defect's charge is −1, so at +1 and +3 the further holes are on the host's atoms. Only the nearest neighbours are listed, so longer bonds may be left out."]}, "run_times": {"this_property": ["Our DFT code, r²SCAN single point, 2 runs (56 atoms): 22 s (6 k-points) and 2.6 min (24 k-points) on 16 vCPUs.", "Our DFT code, r²SCAN single point with band energies, 3 runs (56 atoms, 6 k-points): from 2.4 min (bands at 27 k-points) to 6.4 min (bands at 14 k-points) on 16 vCPUs (Intel Xeon), summing to 13 min.", "Our DFT code, HSE06 single point with band energies (56 atoms, 4 k-points, bands at 1 k-point): 24 min on 32 vCPUs (Intel Xeon).", "Our DFT code, r²SCAN single point with band energies (56 atoms, 18 k-points, bands at 4 k-points): 55 s on 16 vCPUs (AMD EPYC).", "Our DFT code, r²SCAN DFPT Γ-point phonons, permittivity and Born charges with their ground state (56 atoms, 12 k-points, 24-point k-mesh for the density and further k-points of its own for the field's response): 31 min on 16 vCPUs (AMD EPYC).", "pydefect, finite-size charge corrections, 31 runs: 2 to 5 s each on 4 vCPUs, summing to 87 s.", "Its runs, timed or not, include those on the perfect crystal, and any on an element, but not those behind its hull of competing phases."]}}